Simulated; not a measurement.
{"formula": "N2H9InP2O8", "space_group": "Fdd2", "property": "band gap", "method": {"name": "HSE06, without phonons or spin–orbit coupling, but for the values that name the coupling", "program": "dft"}, "values": {"band_gap_eV": 5.97, "gap_type": "direct", "valence_top_at": "Γ", "conduction_bottom_at": "Γ", "least_direct_gap_eV": 5.97, "band_gap_with_spin_orbit_eV": 5.97}, "structure": {"cell": {"a": 9.055, "b": 17.662, "c": 9.842}, "sites": [["N", "16b", 0.0759, 0.101, 0], ["H", "8a", 0, 0, 0.7196], ["H", "16b", 0.0233, 0.3743, 0.5242], ["H", "16b", 0.0739, 0.0763, 0.905], ["H", "16b", 0.1606, 0.1395, -0.0059], ["H", "16b", 0.1474, 0.3107, 0.3232], ["In", "8a", 0, 0, 0.3567], ["P", "16b", 0.0339, 0.2989, 0.8758], ["O", "16b", 0.019, 0.1218, 0.3393], ["O", "16b", 0.0775, 0.2522, 0.751], ["O", "16b", 0.0806, 0.0538, 0.7248], ["O", "16b", 0.0905, 0.247, 0.4444]], "relaxed_in": "r²SCAN", "starting_structure": "a calculated one from the Materials Project"}, "ground_state": {"method": "r²SCAN", "program": "dft", "energy_above_hull_meV_per_atom": 0, "band_gap_eV": 4.78, "magnetic_order": "none"}, "notes_on_the_results": {"notes": ["Spin–orbit coupling doesn't change the gap in r²SCAN on this structure, and so is taken not to change HSE06's."], "on_the_method": {"known_error": "In our tests on crystals other than halides to which it gave 4 to 6 eV, HSE06 missed 14 measured band gaps by 0.4 eV on average, nearly always too narrow, and 28 edges of absorption by as much, either way."}}, "run_times": {"this_property": ["HSE06 single point with band energies (44 atoms, 16 k-points, bands at 1 k-point): 42 s on 16 vCPUs (AMD EPYC).", "r²SCAN+SOC single point with band energies (44 atoms, 32 k-points, with a search for the band edges over many further k-points): 86 s on 16 vCPUs (AMD EPYC).", "Together these used 34 vCPU-minutes.", "Of these, the runs added for a study of the band edges with spin–orbit coupling (methods run: r²SCAN+SOC) used 23 vCPU-minutes.", "A calculation may also rest on runs that weren't added for it."]}}